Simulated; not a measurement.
{"formula": "Ba3LaBiS6", "space_group": "R-3c", "property": "orbital make-up of the electronic states", "method": {"name": "r²SCAN+rVV10, with Löwdin's projections of the states", "program": "our DFT code", "known_error": "In our tests on 61 crystals, our DFT code and VASP agreed within 0.05 eV on a centre and 1 point on a share nine times in ten, but another choice of orbitals often changes a share by 10 to 60% of itself, and typically moves a centre by 0.1 eV, or by 0.3 for an early metal's d and 0.7 for a metal's p."}, "notes": ["Our DFT code projects the states on free atoms' orbitals, made orthogonal by Löwdin's method, and our own script averages over energy, so counts and shares are approximate.", "A shell's centre is the mean energy of the middle 80% of its filled states, over all its element's atoms, and its marks are the means around their 10% and 90% points. Its count includes its share of the bonds, so a formally empty shell has one too.", "Energies are from the valence-band top, and states are counted down to −12 eV, or −17 for Ba 5p, La 5d, Bi 6s, Bi 6p and S 3p. A shell may have gaps between its marks, so its centre is a mean and needn't be a level. Weight in a distant band can pull a mark far out, and the centre too.", "The shares of the highest filled and the lowest empty state are means over any states that are degenerate with them. Those within 0.3 eV can differ, since a flatter band nearby can outweigh that state.", "The rest of the states lies in shells that aren't named, such as most elements' outer s, or in no orbital, as between the atoms. Most metals' empty p shells aren't projected on, so their neighbours' counts and shares take in part of that weight.", "The empty d shell of Ba is projected on for the shares, and not for the counts.", "The d shells of Ba and La are wide enough to take in part of the neighbours' states, so their weight in the filled states can be too high.", "The f shell of La is empty in the free atom, so its count is mixed in from other states, and its weight in the filled states depends much on the projection.", "r²SCAN puts the empty f levels of La too low, so their share of the lowest empty states can be too high.", "These states are calculated without spin–orbit coupling, which would split Ba 5p and Bi 6p.", "The remaining notes are on the crystal's structure and ground state.", "Without spin–orbit coupling, the gap in r²SCAN+rVV10 of a compound of Pb, Bi or Po can be far wider than the real one, as it is in PbTe and Bi₂Te₃.", "With spin–orbit coupling a gap in r²SCAN+rVV10 is usually too narrow, so it needn't be nearer the real one than the gap without."], "values": {"filled_shells": {"Ba 5p": {"electrons_per_atom": 6.0, "centre_eV": -12.4, "lower_mark_eV": -13.0, "upper_mark_eV": -11.3}, "La 5d": {"electrons_per_atom": 1.8, "centre_eV": null, "lower_mark_eV": null, "upper_mark_eV": -1.1}, "La 4f": {"electrons_per_atom": 0.2, "centre_eV": -1.46, "lower_mark_eV": -4.9, "upper_mark_eV": -0.8}, "Bi 6s": {"electrons_per_atom": 1.9, "centre_eV": -9.48, "lower_mark_eV": -13.4, "upper_mark_eV": -0.7}, "Bi 6p": {"electrons_per_atom": 2.2, "centre_eV": null, "lower_mark_eV": null, "upper_mark_eV": -2.8}, "S 3p": {"electrons_per_atom": 5.1, "centre_eV": -1.79, "lower_mark_eV": -3.4, "upper_mark_eV": -0.8}}, "shares_within_0.3_eV_of_the_valence_band_top_percent": {"S 3p": 72, "Bi 6s": 15, "Ba 5d": 8, "La 5d": 2, "the rest": 3}, "shares_within_0.3_eV_of_the_conduction_band_bottom_percent": {"Ba 5d": 39, "La 5d": 29, "S 3p": 11, "Bi 6p": 6, "La 4f": 5, "the rest": 9}, "shares_of_the_highest_filled_state_percent": {"S 3p": 82, "Bi 6s": 13, "Ba 5d": 2, "the rest": 3}, "shares_of_the_lowest_empty_state_percent": {"Ba 5d": 30, "La 5d": 25, "S 3p": 19, "Bi 6p": 9, "La 4f": 6, "the rest": 11}}, "structure": {"cell": {"a": 12.252, "c": 14.537}, "sites": [["Ba", "18e", 0.3806, 0, 0.25], ["La", "6a", 0, 0, 0.25], ["Bi", "6b", 0, 0, 0], ["S", "36f", 0.0273, 0.1911, 0.3822]], "relaxed_in": "r²SCAN+rVV10", "starting_structure": "a guess, made by putting other elements into another crystal's structure, and relaxing or resizing it with learned potentials"}, "ground_state": {"method": "r²SCAN+rVV10", "program": "our DFT code", "energy_above_hull_meV_per_atom": 0, "magnetic_order": "none"}, "notes_on_the_results": {"notes": ["Part of La 5d lies far down, among the s bands, which pull its lower mark down to −11.7 eV, and can pull its centre too, which comes out at −3.46 eV, so neither is given as a value.", "Part of Bi 6p lies far down, among the s bands, which pull its lower mark down to −12.0 eV, and can pull its centre too, which comes out at −4.66 eV, so neither is given as a value.", "The highest energy at which Ba 5p holds most of the states is −11.72 eV, and the next band begins 0.05 eV above that."]}, "run_times": {"this_property": ["Our DFT code, r²SCAN+rVV10 single point with density of states, 2 runs (22 atoms, 3×3×3 k-mesh, 7×7×7 k-mesh for the density of states): 32 to 36 s each on 16 vCPUs (AMD EPYC).", "Of these, the runs added for the analysis of the shells (methods run: r²SCAN+rVV10) used 8.5 vCPU-minutes.", "Of these, the runs added for the analysis of the band edges (methods run: r²SCAN+rVV10) used 9.6 vCPU-minutes.", "A calculation may also rest on runs that weren't added for it."]}}